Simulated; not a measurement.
{"material": "F-43m GaP(110) on I4/m XeIF₇(112)", "family": "junctions of semiconductors and insulators", "design": {"substrate": "XeIF7", "film": "GaP", "fit": 1}, "method": "One abrupt interface between two stoichiometric slabs in vacuum, at 0 K, with the film strained to the substrate. Indices are on the axes of each space group's standard setting. Each crystal was relaxed beforehand in r²SCAN+rVV10 in VASP. The learned potential PET-MAD ranked its faces and endings, and with D3 chose the arrangement, and but for magnetic metals and some other magnets set the film's thinning and inner displacements and each slab's far face, which DFT holds as they are. r²SCAN+rVV10 in our DFT code (PAW, 480 eV, dipole correction) relaxed up to 6 Å on each side of the interface, and the same atoms of each slab alone, for up to three pairs of endings. The values are those of the pair with the highest work of separation less the cost of its two cuts, which is the potential's less what the bare slabs gain in DFT. Band edges are those of the unstrained bulk crystals in HSE06, plus any spin–orbit shift from r²SCAN in VASP, lined up by the atoms' potentials in each slab's middle, and followed to the interface along any field there.", "check_against_measurements": {"summary": "The valence offsets were compared with published measurements on 103 pairs, whatever face was measured, and the conduction offsets on 40, many of them derived from measured gaps. They were 0.91 and 0.93 eV off (root mean square). Half of the valence offsets were within 0.38 eV, but 19 missed by over 1 eV, and the worst by 3.9 eV. Sorted afterwards, those with a face that is said to be made neutral by a partly filled plane, or with a warning of a field, did no better than predicting no change, and those with a gap of over 6 eV were about 1.2 eV off. The work and the dipole are unchecked. About a fifth of the library was added after this comparison: most of its magnets, ordered alloys and semimetals, every crystal of over 24 atoms, and those with Pr, Nd or a noble gas.", "properties": {"valence offset": {"bar": "missed, with a mean error in a change of 0.92 eV, against a bar of 0.35 and 1.76 for predicting no change", "least_change_taken_as_resolved": "0.95 eV"}, "conduction offset": {"bar": "missed, with a mean error in a change of 0.70 eV, against a bar of 0.35 and 1.42 for predicting no change", "least_change_taken_as_resolved": "0.95 eV"}}}, "known_limit": "Our DFT code often warns that a k-mesh, which is shifted off Γ, lacks the crystal's symmetry. For 107 bulk crystals with that warning, the HSE06 gaps were within 0.1 eV of VASP's. Its effect on the slabs is untested.", "warnings": ["Nothing tests how far the two crystals would react in time, or whether this interface could be grown. Other faces, endings or oxygen contents can give very different values."], "caution": "Some of these results are doubtful; see the notes after them.", "substrate": {"formula": "XeIF7", "space_group": "I4/m", "lattice_lengths_A": [7.415, 7.415, 10.536], "face": "(112)", "cells_in_the_ending": 1, "outer_planes_before_relaxing": "F₃, F₂ at 0.5 Å, IF₂ at 0.9 Å, Xe₂ at 1.3 Å", "on_the_relaxed_bare_face": "each element's outermost atom lies at a depth of 0.0 Å for F, 1.3 Å for I and 1.8 Å for Xe", "hse06_gap_eV": 4.69, "r2scan_rvv10_gap_without_spin_orbit_coupling_eV": 3.56, "spin_orbit_coupling_included": true, "bare_ionisation_energy_eV": 9.42, "bare_electron_affinity_eV": 4.73}, "film": {"formula": "GaP", "space_group": "F-43m", "lattice_lengths_A": [5.434, 5.434, 5.434], "face": "(110)", "cells_in_the_ending": 1, "outer_planes_before_relaxing": "GaP, GaP at 1.9 Å", "on_the_relaxed_bare_face": "each element's outermost atom lies at a depth of 0.0 Å for P and 0.6 Å for Ga", "note": "The lattice lengths are the unstrained crystal's, and the bare levels the strained film's.", "hse06_gap_eV": 2.21, "r2scan_rvv10_gap_without_spin_orbit_coupling_eV": 1.79, "spin_orbit_coupling_included": true, "bare_ionisation_energy_eV": 5.64, "bare_electron_affinity_eV": 3.43}, "fit": "4 cells of GaP(110) on 1 of XeIF₇(112), with [1-10] along [11-1], in 77.9 Å² and 170 atoms; the film is strained by −3.3% and −3.5% in the plane and +2.2% along its normal", "values": {"valence_offset_eV": 2.99, "conduction_offset_eV": 0.51, "work_of_separation_J_per_m2": 1.08, "shortest_distance_across_A": 1.6, "interface_dipole_eV": -0.79, "alignment": "staggered (type II), with the lower conduction edge in XeIF₇ and the higher valence edge in GaP"}, "standard_errors": {}, "definitions": {"valence_offset_eV": "The film's valence edge less the substrate's.", "conduction_offset_eV": "The film's conduction edge less the substrate's.", "work_of_separation_J_per_m2": "The energy to part the interface into two relaxed slabs, with the film still strained.", "shortest_distance_across_A": "The shortest distance between an atom of the substrate and one of the film.", "interface_dipole_eV": "How far joining raises the film's levels against the substrate's, from where a common vacuum level puts them."}, "search": ["the learned potential PET-MAD, with D3's dispersion, relaxed 32 placings, and has a work of separation of 1.17 J/m² for this one", "XeIF₇ ends, before relaxing and in one cell of its face, in F₃, F₂ at 0.5 Å, IF₂ at 0.9 Å, Xe₂ at 1.3 Å", "GaP ends, before relaxing and in one cell of its face, in GaP, GaP at 1.9 Å"], "other_endings": [], "bonding": "shortest distance across 1.60 Å (P–F, the film's atom first); contacts within 1.17 times their covalent radii and 0.7 Å of both atoms' shortest: P–F 1.3 per nm² at 1.60 Å, Ga–F 1.3 per nm² at 1.85 Å", "structure": {"cell_A": [[7.433, 0.0, 0.0], [0.0, 10.487, 0.0], [0.0, 0.0, 51.84]], "symbols": "F F F F F F F I Xe Xe I F F F F F F F F F F F F F F I Xe Xe I F F F F F F F F F F F F F F I Xe Xe I F F F F F F F F F F F F F F I Xe Xe I F F F F F F F F F F F F F F I Xe Xe I F F F F F F F Ga P Ga P Ga P Ga P Ga P Ga P Ga P Ga P Ga P Ga P Ga P Ga P Ga P Ga P Ga P Ga P Ga P Ga P Ga P Ga P Ga P Ga P Ga P Ga P Ga P Ga P Ga P Ga P Ga P Ga P Ga P Ga P Ga P Ga P Ga P Ga P Ga P Ga P Ga P Ga P", "substrate_atoms": 90, "positions_from_the_learned_potential_A": [[4.3, 6.96, 7.4], [1.58, 4.21, 6.6], [0.59, 9.49, 7.38], [2.87, 10.42, 7.37], [1.45, 6.77, 7.34], [1.1, 1.56, 7.83], [5.06, 4.38, 8.01], [2.29, 5.22, 8.07], [5.62, 2.54, 8.6], [5.68, 7.72, 8.66], [1.59, 10.43, 8.71], [6.21, 0.67, 9.14], [2.57, 3.58, 9.03], [2.5, 8.8, 9.16], [0.58, 4.98, 8.76], [2.55, 6.14, 9.73], [2.98, 0.91, 9.61], [7.07, 8.53, 9.9], [0.6, 1.85, 10.95], [4.58, 9.55, 11.01], [4.4, 4.33, 11.18], [6.64, 5.25, 11.26], [5.04, 1.63, 11.5], [4.88, 6.88, 11.7], [1.39, 9.74, 11.72], [5.95, 0.0, 11.96], [1.92, 7.86, 12.28], [1.92, 2.62, 12.28], [5.32, 5.24, 12.59], [2.46, 5.98, 12.83], [6.38, 8.87, 12.87], [6.22, 3.63, 13.03], [4.64, 0.0, 13.27], [6.86, 0.94, 13.35], [6.7, 6.18, 13.51], [3.25, 3.39, 13.62], [4.29, 7.1, 14.66], [0.84, 4.3, 14.77], [0.68, 9.55, 14.93], [2.89, 0.0, 15.01], [1.32, 6.86, 15.26], [1.16, 1.62, 15.41], [5.08, 4.51, 15.45], [2.21, 5.24, 15.69], [5.62, 2.62, 16.0], [5.62, 7.86, 16.0], [1.59, 0.0, 16.31], [6.16, 0.74, 16.55], [2.64, 3.63, 16.59], [2.48, 8.87, 16.74], [0.91, 5.24, 16.99], [3.12, 6.18, 17.07], [2.96, 0.94, 17.23], [6.95, 8.64, 17.34], [0.55, 1.85, 18.38], [4.54, 9.55, 18.49], [4.38, 4.3, 18.65], [6.59, 5.24, 18.73], [5.02, 1.62, 18.97], [4.86, 6.86, 19.13], [1.34, 9.75, 19.17], [5.91, 0.0, 19.41], [1.83, 7.78, 19.51], [1.92, 2.6, 19.71], [5.27, 5.23, 20.04], [2.32, 5.87, 19.88], [6.34, 8.85, 20.31], [6.21, 3.64, 20.56], [4.58, 0.01, 20.73], [6.85, 0.88, 20.88], [6.6, 6.21, 21.01], [3.29, 3.31, 21.04], [3.35, 6.26, 22.36], [1.23, 4.92, 22.35], [1.92, 10.18, 22.01], [3.42, 0.63, 23.79], [0.97, 7.38, 22.63], [1.52, 2.03, 23.13], [5.27, 4.66, 23.02], [1.92, 6.05, 23.63], [5.94, 2.93, 23.68], [5.53, 8.47, 23.5], [1.6, 0.25, 23.75], [6.69, 1.11, 24.46], [2.69, 4.4, 24.26], [2.24, 9.03, 24.42], [0.26, 5.6, 24.51], [2.35, 6.39, 26.21], [1.95, 0.86, 25.81], [0.17, 8.13, 26.22], [4.06, 2.19, 44.61], [2.2, 1.03, 45.24], [2.21, 10.44, 43.12], [4.07, 3.83, 43.0], [4.06, 2.55, 41.04], [2.2, 1.19, 41.09], [2.2, 10.44, 39.11], [4.06, 3.84, 39.11], [4.06, 2.57, 37.15], [2.2, 1.22, 37.15], [2.2, 10.44, 35.18], [4.06, 3.84, 35.18], [4.06, 2.57, 33.22], [2.2, 1.22, 33.22], [2.22, 10.43, 31.25], [4.05, 3.82, 31.26], [4.03, 2.63, 29.22], [2.19, 1.22, 29.29], [2.33, 10.31, 27.44], [4.05, 3.62, 27.13], [4.06, 7.43, 44.61], [2.2, 6.27, 45.24], [2.21, 5.2, 43.12], [4.07, 9.08, 43.0], [4.06, 7.79, 41.04], [2.2, 6.43, 41.09], [2.2, 5.2, 39.11], [4.06, 9.08, 39.11], [4.06, 7.82, 37.15], [2.2, 6.46, 37.15], [2.2, 5.2, 35.18], [4.06, 9.08, 35.18], [4.06, 7.82, 33.22], [2.2, 6.46, 33.22], [2.2, 5.19, 31.27], [4.06, 9.06, 31.24], [4.03, 7.84, 29.2], [2.22, 6.42, 29.32], [2.23, 5.02, 27.42], [4.06, 8.88, 27.06], [0.34, 2.19, 44.61], [5.92, 1.03, 45.24], [5.92, 10.44, 43.12], [0.35, 3.83, 43.0], [0.35, 2.55, 41.04], [5.92, 1.19, 41.09], [5.92, 10.44, 39.11], [0.34, 3.84, 39.11], [0.34, 2.57, 37.15], [5.92, 1.22, 37.15], [5.92, 10.44, 35.18], [0.34, 3.84, 35.18], [0.34, 2.57, 33.22], [5.92, 1.22, 33.22], [5.91, 10.42, 31.29], [0.35, 3.82, 31.24], [0.37, 2.64, 29.17], [5.92, 1.28, 29.39], [5.73, 10.21, 27.74], [0.37, 3.67, 27.1], [0.34, 7.43, 44.61], [5.92, 6.27, 45.24], [5.92, 5.2, 43.12], [0.35, 9.08, 43.0], [0.35, 7.79, 41.04], [5.92, 6.43, 41.09], [5.92, 5.2, 39.11], [0.34, 9.08, 39.11], [0.34, 7.82, 37.15], [5.92, 6.46, 37.15], [5.92, 5.2, 35.18], [0.34, 9.08, 35.18], [0.34, 7.82, 33.22], [5.92, 6.46, 33.22], [5.91, 5.18, 31.26], [0.34, 9.08, 31.28], [0.35, 7.73, 29.37], [5.88, 6.45, 29.3], [5.92, 4.79, 27.66], [0.31, 9.13, 27.46]], "relaxed_positions_A": [[4.3, 6.96, 7.4], [1.58, 4.21, 6.6], [0.59, 9.49, 7.38], [2.87, 10.42, 7.37], [1.45, 6.77, 7.34], [1.1, 1.56, 7.83], [5.06, 4.38, 8.01], [2.29, 5.22, 8.07], [5.62, 2.54, 8.6], [5.68, 7.72, 8.66], [1.59, 10.43, 8.71], [6.21, 0.67, 9.14], [2.57, 3.58, 9.03], [2.5, 8.8, 9.16], [0.58, 4.98, 8.76], [2.55, 6.14, 9.73], [2.98, 0.91, 9.61], [7.07, 8.53, 9.9], [0.6, 1.85, 10.95], [4.58, 9.55, 11.01], [4.4, 4.33, 11.18], [6.64, 5.25, 11.26], [5.04, 1.63, 11.5], [4.88, 6.88, 11.7], [1.39, 9.74, 11.72], [5.95, 0.0, 11.96], [1.92, 7.86, 12.28], [1.92, 2.62, 12.28], [5.32, 5.24, 12.59], [2.46, 5.98, 12.83], [6.38, 8.87, 12.87], [6.22, 3.63, 13.03], [4.64, 0.0, 13.27], [6.86, 0.94, 13.35], [6.7, 6.18, 13.51], [3.25, 3.39, 13.62], [4.29, 7.1, 14.66], [0.84, 4.3, 14.77], [0.68, 9.55, 14.93], [2.89, 0.0, 15.01], [1.32, 6.86, 15.26], [1.16, 1.62, 15.41], [5.08, 4.51, 15.45], [2.21, 5.24, 15.69], [5.62, 2.62, 16.0], [5.62, 7.86, 16.0], [1.59, 0.0, 16.31], [6.16, 0.74, 16.55], [2.64, 3.63, 16.59], [2.48, 8.87, 16.74], [0.91, 5.24, 16.99], [3.12, 6.18, 17.07], [2.96, 0.94, 17.23], [6.95, 8.64, 17.34], [0.55, 1.85, 18.38], [4.54, 9.55, 18.49], [4.38, 4.3, 18.65], [6.59, 5.24, 18.73], [5.02, 1.62, 18.97], [4.86, 6.86, 19.13], [1.34, 9.75, 19.17], [5.91, 0.0, 19.41], [1.81, 7.78, 19.52], [1.92, 2.62, 19.7], [5.28, 5.24, 20.04], [2.27, 5.87, 19.83], [6.34, 8.87, 20.3], [6.2, 3.64, 20.53], [4.59, -0.01, 20.71], [6.85, 0.89, 20.84], [6.61, 6.21, 20.96], [3.29, 3.31, 20.99], [3.36, 6.26, 22.3], [1.27, 4.92, 22.33], [1.88, 10.12, 22.02], [3.39, 0.58, 23.72], [1.03, 7.36, 22.59], [1.48, 1.97, 23.16], [5.24, 4.63, 22.89], [1.97, 6.04, 23.61], [5.87, 2.93, 23.67], [5.62, 8.57, 23.49], [1.6, 0.19, 23.78], [6.57, 1.18, 24.51], [2.71, 4.38, 24.19], [2.31, 9.0, 24.39], [0.32, 5.61, 24.46], [2.36, 6.3, 26.12], [1.9, 0.83, 25.67], [0.17, 8.11, 26.24], [4.07, 2.17, 44.63], [2.21, 1.02, 45.26], [2.21, 10.43, 43.14], [4.07, 3.82, 43.02], [4.07, 2.54, 41.07], [2.21, 1.18, 41.12], [2.21, 10.43, 39.14], [4.07, 3.83, 39.14], [4.06, 2.56, 37.17], [2.21, 1.21, 37.17], [2.21, 10.43, 35.21], [4.07, 3.83, 35.21], [4.06, 2.56, 33.24], [2.21, 1.21, 33.24], [2.22, 10.43, 31.28], [4.06, 3.81, 31.27], [4.05, 2.63, 29.23], [2.2, 1.21, 29.31], [2.35, 10.24, 27.53], [4.07, 3.59, 27.12], [4.07, 7.42, 44.63], [2.21, 6.26, 45.26], [2.21, 5.18, 43.14], [4.07, 9.06, 43.02], [4.07, 7.78, 41.07], [2.21, 6.42, 41.12], [2.21, 5.18, 39.14], [4.07, 9.07, 39.14], [4.06, 7.81, 37.17], [2.21, 6.45, 37.17], [2.21, 5.18, 35.21], [4.07, 9.07, 35.21], [4.06, 7.81, 33.24], [2.21, 6.45, 33.24], [2.21, 5.18, 31.29], [4.07, 9.04, 31.24], [4.04, 7.83, 29.21], [2.23, 6.4, 29.3], [2.24, 4.98, 27.41], [4.07, 8.84, 27.03], [0.35, 2.17, 44.63], [5.92, 1.02, 45.26], [5.93, 10.43, 43.14], [0.35, 3.82, 43.02], [0.35, 2.54, 41.07], [5.93, 1.18, 41.12], [5.92, 10.43, 39.14], [0.35, 3.83, 39.14], [0.35, 2.56, 37.17], [5.92, 1.21, 37.17], [5.92, 10.43, 35.21], [0.35, 3.83, 35.21], [0.35, 2.56, 33.24], [5.92, 1.21, 33.24], [5.91, 10.42, 31.31], [0.35, 3.81, 31.25], [0.37, 2.63, 29.18], [5.92, 1.26, 29.39], [5.71, 10.21, 27.73], [0.38, 3.63, 27.08], [0.35, 7.42, 44.63], [5.92, 6.26, 45.26], [5.93, 5.18, 43.14], [0.35, 9.06, 43.02], [0.35, 7.78, 41.07], [5.93, 6.42, 41.12], [5.92, 5.18, 39.14], [0.35, 9.07, 39.14], [0.35, 7.81, 37.17], [5.92, 6.45, 37.17], [5.92, 5.18, 35.21], [0.35, 9.07, 35.21], [0.35, 7.81, 33.24], [5.92, 6.45, 33.24], [5.92, 5.17, 31.29], [0.35, 9.07, 31.29], [0.36, 7.73, 29.39], [5.9, 6.43, 29.29], [5.94, 4.76, 27.67], [0.3, 9.14, 27.47]], "largest_force_eV_per_A": 0.187}, "notes_on_the_results": {"warnings": ["The joined cell has rearranged, moving an atom of F in XeIF₇ by 1.8 Å, and another search could end elsewhere.", "The crystals have begun to react or mix, and the values include that. These atoms have lost at least half of their shortest bonds to their own crystal, and are bonded to the other: 1 F of XeIF₇ (from I to Ga) and 1 F of XeIF₇ (from Xe to P).", "XeIF₇ relaxed to a volume 10% under that of the measured structure from which it started.", "This crystal is an adduct of XeF₂ and IF₅ molecules."]}, "run_times": ["structure search with the learned potential PET-MAD and D3 (170 atoms): 556 s on 16 vCPUs (AMD EPYC).", "r²SCAN+rVV10 potentials and edges of a bulk crystal in our DFT code, 2 runs (2 to 18 atoms): 3 to 9 s each on 16 vCPUs (AMD EPYC).", "HSE06 band edges of a bulk crystal in our DFT code, 2 runs (2 to 18 atoms): 8 to 17 s each on 16 vCPUs (AMD EPYC, Intel Xeon).", "r²SCAN+rVV10 relaxation of a slab in our DFT code, 3 runs (80 to 170 atoms): 48 to 456 s each on 16 vCPUs (AMD EPYC).", "r²SCAN+rVV10 single point of a slab in our DFT code, 3 runs (80 to 170 atoms): 40 to 214 s each on 16 vCPUs (AMD EPYC, Intel Xeon)."]}